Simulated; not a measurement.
{"material": "amorphous Sn₅₅Zn₃₄Ga₁₁ oxide", "family": "amorphous oxide semiconductors", "design": {"base": "Sn", "second": "Zn", "second_percent": 34, "third": "Ga", "third_percent": 11, "fourth": null, "fourth_percent": 0}, "nominal_atomic_percent": {"Ga": 4.22, "O": 61.61, "Sn": 21.11, "Zn": 13.05}, "method": "One cell of this glass, which learned potentials quenched from the melt and DFT then relaxed. One cell's values scatter about the glass's. Springs kept the hot anions from pairing. So fast a quench leaves more disorder than a real glass has, and the composition may really crystallise or unmix. VASP then calculated the cells in r²SCAN+rVV10 at one k-point, without spin. A cell counts as relaxed if no force is over 0.15 eV/Å. A learned potential proposes how the ions follow a strain or a field, and directions in which it slides are pinned. That can leave one cell's modulus a fifth too high. The moduli are Voigt's averages, an upper bound. Neighbours are counted within 1.32 times the cation's usual distance to its three nearest anions, and their means are over the cations. The mean bond length averages each kind of bond's median. The formation energy is from the elements' crystals and molecules, whose runs had their own cutoff and k-meshes, with no correction. The electrons' responses are plain r²SCAN's. ε∞ is from our DFT code, by perturbation theory on a 3×3×3 mesh, with the cells as VASP had relaxed them. The ions' part of κ is VASP's, with Born charges from a finite field at one k-point. The spectrum is VASP's, of independent electrons on a 3×3×3 mesh, with the empty bands raised by HSE06's shift. Tauc's line is fitted where α is 30,000 to 200,000 per cm, and no gap is given where it ends well below the cells' lowest transitions. The index is at 633 nm, from our DFT code's ε∞, with that spectrum's dispersion.", "check_against_measurements": {"summary": "Against measurements on dense films and bulk glasses of oxides and oxynitrides, this method's mean error, and its root-mean-square error in a change, were: density 1% low and 5% (45 cases); Young's modulus 18% low and 21% (29 cases); index 1% high and 3% (34 cases); dielectric constant κ 3% low and 37% (76 cases); Tauc gap 13% low and 23% (31 cases, and 1 with no value). Over amorphous materials of all sorts, they were 1% high and 2% for 50 bond lengths, and 1% high and 13% for 53 coordination numbers. No formation energy or thermal conductivity was compared. Those cases had ε∞ from VASP's finite field at one k-point, so the index and κ with our DFT code's ε∞ haven't been compared with measurements.", "properties": {"density": {"bar": "met", "least_change_taken_as_resolved": "12%"}, "Young's modulus": {"bar": "missed, with an error in a change of 21% (23% among films), against a bar of 11% and 64% for predicting no change", "least_change_taken_as_resolved": "26%"}, "refractive index": {"bar": "missed, with an error in a change of 4.1% among films, against a bar of 3.5% and 19% for predicting no change", "least_change_taken_as_resolved": "7%"}, "dielectric constant κ": {"bar": "missed, with an error in a change of 37% (45% among films), against a bar of 15% and 90% for predicting no change", "least_change_taken_as_resolved": "57%"}, "mean bond length": {"bar": "missed, with an error in a change of 2.7% among films, against a bar of 2% and 22% for predicting no change", "least_change_taken_as_resolved": "4%"}, "mean coordination number": {"bar": "missed, with an error in a change of 13% (15% among films), against a bar of 10% and 69% for predicting no change", "least_change_taken_as_resolved": "17%"}}}, "atoms_in_the_cell": {"Ga": 4, "O": 61, "Sn": 21, "Zn": 13}, "density_g_per_cm3": 6.39, "youngs_modulus_gpa": 141.423, "mean_coordination": 5.263, "mean_bond_length_angstrom": 2.032, "formation_energy_ev_per_atom": -1.743, "static_dielectric_constant": 14.375, "refractive_index": 2.136, "bulk_modulus_gpa": 139.012, "shear_modulus_gpa": 53.149, "electronic_dielectric_constant": 4.322, "hse06_gap_between_levels_at_gamma_ev": 2.305, "failures": [], "structure_from_the_learned_potential": {"cubic_cell_side_angstrom": 10.622, "positions_angstrom": {"Ga": [[1.916, 5.701, 2.977], [2.027, 8.309, 7.949], [4.667, 6.819, 2.68], [6.333, 5.823, 5.056]], "O": [[10.078, 7.423, 0.271], [1.51, 9.388, 6.475], [1.096, 9.442, 9.298], [2.188, 4.584, 4.44], [6.439, 9.494, 9.886], [6.048, 7.288, 3.948], [3.544, 5.154, 2.086], [10.204, 2.287, 6.495], [4.344, 8.548, 2.124], [7.04, 5.52, 9.82], [2.017, 7.377, 0.84], [6.823, 10.286, 3.714], [2.903, 2.185, 5.718], [2.571, 5.016, 9.797], [4.305, 3.851, 7.757], [3.793, 2.235, 2.189], [1.32, 1.725, 3.696], [6.509, 0.97, 1.277], [7.694, 7.918, 1.394], [3.422, 9.662, 8.158], [9.443, 9.319, 2.699], [8.822, 4.792, 1.606], [5.207, 3.617, 0.21], [6.884, 3.46, 6.774], [8.1, 1.847, 4.935], [8.65, 1.393, 8.355], [5.855, 1.305, 9.343], [5.81, 6.065, 1.347], [0.539, 6.807, 5.737], [9.12, 4.628, 7.363], [5.387, 1.866, 4.43], [4.794, 0.937, 6.926], [8.13, 2.81, 10.576], [8.51, 8.064, 5.025], [10.022, 10.545, 4.987], [1.165, 9.171, 3.632], [8.082, 7.683, 8.767], [0.208, 1.94, 10.298], [6.613, 3.468, 2.658], [2.887, 2.381, 10.301], [3.139, 6.956, 3.91], [9.219, 1.738, 2.299], [3.565, 10.558, 0.063], [1.938, 1.428, 8.16], [9.145, 10.126, 10.421], [1.348, 4.184, 7.109], [10.151, 3.964, 4.404], [5.581, 8.618, 7.128], [7.183, 10.312, 6.617], [4.955, 4.616, 4.921], [3.01, 6.88, 7.298], [3.679, 10.289, 4.84], [0.577, 7.087, 8.581], [7.955, 5.228, 4.557], [10.347, 4.453, 9.78], [9.51, 9.2, 7.217], [0.296, 6.664, 2.945], [0.964, 4.473, 1.53], [0.989, 10.344, 1.36], [6.564, 6.353, 6.833], [4.725, 7.264, 9.792]], "Sn": [[7.582, 8.543, 3.213], [0.874, 5.979, 10.382], [6.981, 4.349, 0.865], [2.562, 3.417, 8.512], [5.353, 10.2, 8.365], [5.04, 2.934, 6.167], [8.602, 3.672, 5.646], [10.584, 0.417, 3.048], [9.815, 8.666, 9.26], [4.737, 1.637, 0.432], [1.116, 3.122, 5.266], [7.724, 0.819, 10.138], [0.416, 8.35, 1.805], [7.184, 1.603, 3.129], [2.806, 0.319, 6.647], [6.688, 7.476, 10.411], [1.661, 0.574, 10.144], [10.614, 8.632, 5.306], [8.934, 0.654, 6.511], [9.935, 3.283, 0.876], [7.564, 8.261, 6.865]], "Zn": [[4.727, 3.792, 3.136], [7.293, 4.887, 8.076], [2.51, 6.123, 5.641], [4.809, 6.942, 7.775], [3.125, 8.893, 3.65], [3.629, 8.599, 0.363], [3.324, 1.313, 3.803], [4.302, 5.424, 0.047], [2.573, 3.495, 1.261], [0.057, 5.727, 7.25], [9.87, 2.976, 8.479], [5.649, 10.582, 5.26], [9.453, 5.461, 3.312]]}}, "structure_relaxed_by_dft": {"cubic_cell_side_angstrom": 10.611, "positions_angstrom": {"Ga": [[1.91, 5.7, 2.974], [2.031, 8.29, 7.942], [4.664, 6.813, 2.675], [6.317, 5.817, 5.06]], "O": [[10.056, 7.416, 0.274], [1.5, 9.379, 6.471], [1.095, 9.435, 9.292], [2.194, 4.559, 4.418], [6.435, 9.476, 9.861], [6.045, 7.291, 3.953], [3.541, 5.15, 2.066], [10.219, 2.269, 6.497], [4.35, 8.549, 2.119], [7.054, 5.514, 9.816], [2.014, 7.378, 0.841], [6.818, 10.274, 3.713], [2.896, 2.173, 5.711], [2.561, 5.041, 9.765], [4.303, 3.846, 7.756], [3.793, 2.223, 2.191], [1.315, 1.727, 3.68], [6.495, 0.971, 1.28], [7.677, 7.958, 1.38], [3.423, 9.648, 8.156], [9.426, 9.311, 2.696], [8.809, 4.792, 1.612], [5.204, 3.615, 0.2], [6.872, 3.455, 6.76], [8.1, 1.843, 4.931], [8.633, 1.39, 8.346], [5.846, 1.303, 9.333], [5.821, 6.065, 1.351], [0.548, 6.794, 5.724], [9.111, 4.617, 7.352], [5.382, 1.863, 4.423], [4.784, 0.942, 6.925], [8.115, 2.807, 10.573], [8.507, 8.05, 5.02], [10.015, 10.536, 4.979], [1.17, 9.165, 3.623], [8.074, 7.681, 8.756], [0.196, 1.94, 10.284], [6.598, 3.468, 2.659], [2.875, 2.395, 10.3], [3.139, 6.942, 3.906], [9.203, 1.743, 2.299], [3.557, 10.555, 0.07], [1.943, 1.425, 8.16], [9.143, 10.122, 10.403], [1.363, 4.191, 7.089], [10.144, 3.96, 4.402], [5.572, 8.612, 7.101], [7.181, 10.304, 6.617], [4.93, 4.614, 4.931], [3.023, 6.87, 7.278], [3.674, 10.268, 4.844], [0.576, 7.076, 8.572], [7.94, 5.217, 4.546], [10.333, 4.451, 9.767], [9.507, 9.189, 7.207], [0.288, 6.671, 2.94], [0.957, 4.469, 1.531], [0.981, 10.348, 1.354], [6.57, 6.342, 6.839], [4.721, 7.251, 9.779]], "Sn": [[7.572, 8.531, 3.213], [0.866, 5.977, 10.374], [6.971, 4.347, 0.869], [2.556, 3.425, 8.512], [5.355, 10.191, 8.346], [5.03, 2.924, 6.164], [8.593, 3.667, 5.639], [10.564, 0.42, 3.044], [9.81, 8.659, 9.245], [4.727, 1.638, 0.426], [1.117, 3.111, 5.259], [7.714, 0.82, 10.131], [0.413, 8.353, 1.796], [7.165, 1.604, 3.132], [2.798, 0.313, 6.647], [6.685, 7.464, 10.396], [1.656, 0.577, 10.135], [10.61, 8.617, 5.289], [8.934, 0.65, 6.507], [9.918, 3.284, 0.875], [7.558, 8.252, 6.855]], "Zn": [[4.714, 3.794, 3.14], [7.286, 4.86, 8.081], [2.518, 6.087, 5.637], [4.817, 6.921, 7.768], [3.129, 8.881, 3.642], [3.628, 8.592, 0.353], [3.318, 1.299, 3.799], [4.289, 5.416, 0.04], [2.562, 3.479, 1.291], [0.057, 5.719, 7.239], [9.872, 2.959, 8.477], [5.638, 10.555, 5.255], [9.445, 5.464, 3.319]]}}, "run_times": ["r²SCAN response to a field in our DFT code, 4 runs (99 atoms): 27 to 31 s each on one H100."]}